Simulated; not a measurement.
{"formula": "C10H15Cl2CrO", "space_group": "P-1", "property": "band gap", "method": {"name": "HSE06, without phonons or spin–orbit coupling", "program": "dft", "known_error": "In our tests on 44 magnetic insulators of 3d metals, HSE06 missed the measured gap, mostly an edge of absorption, by 0.7 eV on average, and was usually too wide."}, "notes": ["The least direct gap is taken within one spin.", "Excitations within a partly filled d shell can absorb light far below this gap.", "Coordinates of k are in the reciprocal axes of the conventional cell.", "The remaining notes are on the crystal's structure and ground state.", "r²SCAN+rVV10 can choose the wrong magnetic order, or give one to a crystal that really has none."], "caution": "The crystal's structure or ground state is in some doubt; see the notes after the results.", "values": {"band_gap_eV": 2.64, "gap_type": "indirect", "valence_top_at": "Γ", "conduction_bottom_at": "zone-boundary point k = (0.5, 0, 0)", "least_direct_gap_eV": 2.68, "least_direct_gap_at": "zone-boundary point k = (0.5, 0, 0)", "sizes_of_the_largest_moments_within_atomic_spheres_μB": {"Cr": 0.92, "O": 0.18}}, "structure": {"cell": {"a": 6.283, "b": 8.439, "c": 10.81, "alpha": 84.91, "beta": 85.94, "gamma": 87.89}, "sites": [["Cr", "2i", 0.0388, 0.2308, 0.2075], ["H", "2i", 0.2103, 0.0287, 0.5074], ["H", "2i", 0.2191, 0.7815, 0.4563], ["H", "2i", 0.1353, 0.1242, 0.86], ["H", "2i", 0.1873, 0.4179, 0.6986], ["H", "2i", 0.1431, 0.1381, 0.6376], ["H", "2i", 0.1689, 0.586, 0.5215], ["H", "2i", 0.2253, 0.0054, 0.9904], ["H", "2i", 0.2221, 0.4065, 0.8604], ["H", "2i", 0.2405, 0.5571, 0.0218], ["H", "2i", 0.2347, 0.7559, 0.0622], ["H", "2i", 0.4131, 0.0968, 0.5926], ["H", "2i", 0.4335, 0.6501, 0.4981], ["H", "2i", 0.4111, 0.0917, 0.8763], ["H", "2i", 0.4469, 0.4203, 0.7518], ["H", "2i", 0.4792, 0.6632, 0.0136], ["C", "2i", 0.2545, 0.8993, 0.6848], ["C", "2i", 0.2531, 0.0481, 0.6007], ["C", "2i", 0.2618, 0.7427, 0.6519], ["C", "2i", 0.2582, 0.894, 0.8189], ["C", "2i", 0.269, 0.6373, 0.7649], ["C", "2i", 0.2693, 0.6879, 0.525], ["C", "2i", 0.2557, 0.0359, 0.8909], ["C", "2i", 0.2805, 0.4606, 0.7696], ["C", "2i", 0.2831, 0.7322, 0.8664], ["C", "2i", 0.3088, 0.6738, 0.9983], ["O", "2i", 0.1279, 0.2944, 0.0734], ["Cl", "2i", 0.2038, 0.365, 0.3383], ["Cl", "2i", 0.2173, 0.0009, 0.2512]], "relaxed_in": "r²SCAN+rVV10", "starting_structure": "a measured one from the Crystallography Open Database"}, "ground_state": {"method": "r²SCAN+rVV10", "program": "dft", "energy_above_hull_meV_per_atom": 129, "band_gap_eV": 1.43, "magnetic_order": "ferromagnetic", "kind_of_order_is_decided_in_this_method": false}, "notes_on_the_results": {"notes": ["Both edges belong to the majority spin.", "The remaining notes are on the crystal's structure and ground state.", "Its volume ends 6% smaller than in the measured structure from which it began. The calculation leaves out thermal and zero-point expansion.", "The magnetic order is undecided, since the lowest states are too close to rank with confidence.", "The gap depends on the order: in r²SCAN+rVV10 and on the same k-points, another state, with opposed spins and no net moment, has a gap that is 0.06 eV wider."]}, "run_times": {"this_property": ["HSE06 single point with band energies (58 atoms, 12 k-points, bands at 5 k-points, spin-polarised): 61 s on 32 vCPUs (Intel Xeon)."]}}